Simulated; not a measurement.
{"formula": "Li10N3Br", "space_group": "P-6m2", "property": "phonon spectrum", "method": {"name": "harmonic phonons by finite displacements in r²SCAN", "program": "Our DFT code for the forces and phonopy 4.13 for the interpolation, with our own scripts for the force constants and sums", "known_error": "In our tests of r²SCAN, 11 of 136 crystals with a measured structure had an imaginary mode, and in 7 crystals whose lowest mode was at 20i to 73i cm⁻¹, VASP's lay within 9 cm⁻¹ of it."}, "notes": ["The force constants are from frozen waves at 6 distinct wavevectors, on a superlattice that is at least 14 Å across.", "The LO–TO splitting is from Born charges and ε∞ found by perturbation theory in our DFT code with r²SCAN.", "The optical frequencies at Γ are without the shift of the longitudinal modes.", "The zone's boundary is listed only where a wave doubles the cell.", "The dispersion's lines are in the reciprocal axes of the conventional cell, and run from Γ up to the wave that doubles the primitive cell. A point with * is interpolated, which is least sure for the lowest branches, and can make a real mode imaginary. At ζ = 0 the longitudinal modes have their shift for that direction.", "A negative frequency is an imaginary one.", "The remaining notes are on the crystal's structure and ground state.", "The gap in r²SCAN is typically 20 to 30% too narrow, by our tests."], "caution": "Some of these results are doubtful; see the notes after them.", "structure": {"cell": {"a": 7.363, "c": 3.846}, "sites": [["Li", "1a", 0, 0, 0], ["Li", "3j", 0.1653, 0.8347, 0], ["Li", "3j", 0.5547, 0.4453, 0], ["Li", "3k", 0.8415, 0.1585, 0.5], ["N", "3j", 0.8419, 0.1581, 0], ["Br", "1d", "1/3", "2/3", 0.5]], "relaxed_in": "r²SCAN", "starting_structure": "a calculated one from the Materials Project"}, "values": {"has_imaginary_modes": true, "most_imaginary_frequency_cm-1": -18, "most_imaginary_at": "Γ", "highest_frequency_cm-1": 749, "optical_frequencies_at_gamma_cm-1": [-18, 66, 66, 122, 122, 160, 183, 230, 230, 258, 258, 273, 273, 310, 310, 312, 314, 314, 315, 358, 399, 405, 405, 415, 452, 460, 460, 506, 506, 549, 567, 600, 637, 637, 649, 649, 692, 692, 696], "highest_longitudinal_frequency_at_gamma_cm-1": 749, "frequencies_at_zone_boundary_cm-1": {"M": [-12, 51, 65, 69, 98, 115, 153, 173, 173, 202, 220, 222, 227, 240, 257, 272, 273, 297, 308, 329, 329, 372, 376, 387, 405, 405, 437, 437, 460, 486, 499, 517, 537, 580, 588, 642, 652, 670, 679, 692, 693, 695], "A": [41, 41, 68, 68, 102, 102, 122, 122, 220, 226, 226, 239, 239, 284, 287, 291, 301, 301, 367, 367, 386, 399, 435, 435, 444, 444, 480, 480, 498, 501, 501, 503, 526, 581, 587, 587, 597, 639, 639, 664, 679, 679], "L": [46, 49, 88, 95, 130, 138, 152, 155, 173, 201, 221, 235, 242, 252, 294, 313, 338, 361, 375, 383, 385, 389, 404, 404, 435, 446, 469, 476, 476, 484, 506, 530, 548, 563, 586, 591, 601, 615, 639, 681, 683, 688]}, "dispersion_cm-1": {"(ζ, 0, 0)": {"ζ = 0": [-18, 0, 0, 0, 66, 88, 122, 122, 160, 183, 230, 231, 258, 258, 273, 273, 310, 311, 312, 314, 314, 315, 358, 399, 405, 415, 426, 452, 460, 505, 506, 543, 549, 567, 600, 637, 649, 649, 677, 692, 692, 696], "ζ = 1/4*": [-14, 42, 44, 62, 83, 120, 136, 137, 165, 169, 238, 241, 241, 242, 264, 268, 281, 304, 310, 320, 323, 362, 372, 388, 391, 418, 437, 446, 453, 499, 507, 519, 546, 576, 593, 641, 650, 661, 678, 692, 693, 695], "ζ = 1/2": [-12, 51, 65, 69, 98, 115, 153, 173, 173, 202, 220, 222, 227, 240, 257, 272, 273, 297, 308, 329, 329, 372, 376, 387, 405, 405, 437, 437, 460, 486, 499, 517, 537, 580, 588, 642, 652, 670, 679, 692, 693, 695]}, "(ζ, ζ, 0)": {"ζ = 0": [-18, 0, 0, 0, 66, 88, 122, 122, 160, 183, 230, 231, 258, 258, 273, 273, 310, 311, 312, 314, 314, 315, 358, 399, 405, 415, 426, 452, 460, 505, 506, 543, 549, 567, 600, 637, 649, 649, 677, 692, 692, 696], "ζ = 1/3*": [-12, 61, 61, 82, 101, 147, 150, 162, 172, 179, 205, 231, 240, 253, 258, 264, 275, 286, 313, 332, 332, 373, 375, 389, 394, 424, 426, 433, 458, 479, 509, 523, 535, 565, 590, 652, 657, 666, 675, 692, 693, 695], "ζ = 1/2": [-12, 51, 65, 69, 98, 115, 153, 173, 173, 202, 220, 222, 227, 240, 257, 272, 273, 297, 308, 329, 329, 372, 376, 387, 405, 405, 437, 437, 460, 486, 499, 517, 537, 580, 588, 642, 652, 670, 679, 692, 693, 695]}, "(0, 0, ζ)": {"ζ = 0": [0, 0, 0, 60, 66, 66, 122, 122, 167, 183, 230, 230, 258, 258, 273, 273, 310, 310, 312, 314, 314, 318, 358, 399, 405, 405, 415, 460, 460, 489, 506, 506, 549, 567, 600, 637, 637, 649, 649, 692, 692, 749], "ζ = 1/4": [44, 44, 81, 83, 83, 156, 156, 178, 195, 195, 203, 213, 218, 233, 233, 300, 300, 343, 360, 360, 392, 396, 396, 404, 404, 406, 426, 454, 454, 496, 496, 510, 536, 548, 598, 615, 615, 641, 641, 699, 699, 723], "ζ = 1/2": [41, 41, 68, 68, 102, 102, 122, 122, 220, 226, 226, 239, 239, 284, 287, 291, 301, 301, 367, 367, 386, 399, 435, 435, 444, 444, 480, 480, 498, 501, 501, 503, 526, 581, 587, 587, 597, 639, 639, 664, 679, 679]}}, "density_of_states": {"bin_width_cm-1": 40, "percent_of_modes": [1, 6, 4, 6, 7, 7, 5, 6, 5, 8, 7, 6, 7, 4, 4, 5, 4, 7, 0], "percent_imaginary": 0.2}, "mean_frequency_cm-1": null, "zero_point_energy_meV_per_atom": null, "vibrational_entropy_J_per_K_mol_atoms": null, "isochoric_heat_capacity_J_per_K_mol_atoms": null}, "ground_state": {"method": "r²SCAN", "program": "our DFT code", "energy_above_hull_meV_per_atom": 0, "magnetic_order": "none"}, "notes_on_the_results": {"notes": ["There are imaginary modes at 2 of the 6 wavevectors that were calculated. The lowest calculated mode is 18i cm⁻¹ at Γ. It has 58% of its kinetic energy on Br, 29% on Li and 13% on N, and moves the atoms mostly along c. Br moves furthest. So the crystal would probably distort at 0 K, unless zero-point motion prevents it. Heat can make such a structure stable, which harmonic phonons can't show.", "The sums over the modes don't count as values, since they need every mode to be real. With every imaginary mode, which is 0.2% of all, taken as a real one of the same size, the sums over the zone give a mean frequency of 371 cm⁻¹, a zero-point energy of 69.0 meV per atom, and at 298 K an entropy of 19.0 and a heat capacity of 18.7 J/(K·mol of atoms)."]}, "run_times": {"this_property": ["Our DFT code, r²SCAN single point (14 atoms, 288 k-points): 15 s on 4 vCPUs (AMD EPYC).", "Our DFT code, r²SCAN single point, 61 runs: from 9 s (14 atoms, 288 k-points) to 46 s (56 atoms, 72 k-points) on 16 vCPUs (AMD EPYC), summing to 23 min.", "Our DFT code, r²SCAN DFPT permittivity and Born charges with their ground state (14 atoms, 112 k-points, further k-points of its own for the field's response): 11 s on 16 vCPUs (AMD EPYC).", "phonopy, phonon spectrum and thermal properties from given force constants (14 atoms): 4 s on 4 vCPUs (AMD EPYC).", "phonopy, phonon density of states from given force constants (14 atoms): 3 s on 4 vCPUs (AMD EPYC).", "phonopy, phonon dispersion from given force constants (14 atoms): 2 s on 4 vCPUs (AMD EPYC).", "Together these used 6.1 vCPU-hours."]}}